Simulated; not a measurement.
{"title": "A matched pair for the selective deposition of Ru: Ru(dmbd)(CO)₃, with no inhibitor, on NH-covered TiN and on SiOCH", "precursor": "Ru(dmbd)(CO)₃ [tricarbonyl(2,3-dimethylbutadiene)ruthenium]", "co-reactant": "H₂ [hydrogen]", "series": ["Selective deposition: Ru(dmbd)(CO)₃ [tricarbonyl(2,3-dimethylbutadiene)ruthenium], with no inhibitor, on two surfaces. The first is each member in turn, and the second is methylated amorphous SiO₂ (a model of SiOCH), with 2.8 Si–CH₃ and 1.4 OH per nm²"], "method": "Plane-wave PAW DFT, on periodic slabs. Learned potentials quenched any glass and proposed the poses and paths, and r²SCAN+rVV10 refined the lowest, so it gives the structures, bond lengths and charges. The other functionals' energies are single points on those structures, with hybrids only where the slab has a gap. A lower pose or path may exist, and only a few sorts of first reaction were searched.", "known_errors": "Such calculations failed our test of whether they predict a measured selectivity. A kinetic rule, which we fixed beforehand, turned their energies into a call of growth on one surface, on the other, or with no selectivity. It was right for 22 of 50 published cases (44%), where always saying “no selectivity” is right for 25. Of the 25 selective cases it got 6 and had 3 backwards, and it called 9 of the other 25 selective. Where all the functionals agreed it was right for 19 of 38. On 24 further cases it got 11, as does that same guess. This tests the slabs, the energies and that rule together, and says nothing of any one energy's accuracy. The simpler comparisons of rates that are given here weren't tested themselves, and neither they nor the methods' agreement should be read as a forecast of whether or where a film grows. Each surface is one small, ideal patch, which is taken to stay as it is. A rate is that of the most reactive site that was found, however scarce, so a face with few such sites can seem as reactive as one with many. Steps, grain boundaries, dirt, later reactions, the precursor's decomposition in the gas and the growth of nuclei are left out, so a ratio of first steps' rates isn't a film's selectivity. This method's transition states missed our check against measurements: r²SCAN+rVV10 put 18 of 19, mostly of small molecules on silicon and metals, lower against the gas than experiments do, and was off by 0.38 eV on average (76% of their mean size, or 3.7 decades in a rate at 250 °C), and rev-vdW-DF2 by 0.30 eV (59%). A second check judged r²SCAN+rVV10's mean errors by pass marks that we fixed beforehand. Its measurements are mostly of small molecules, and its desorptions mostly of weakly bound ones, near 200 K. The 55 free-energy barriers to desorption from metals were 22% off, mostly too high, which passes, but is no better than guessing one value for all (rev-vdW-DF2 was 30% off, mostly too low, and misses). Without Au and Ag r²SCAN+rVV10's error is 32%, which would miss. The 31 on bare oxides and graphite were 18% off, which passes (rev-vdW-DF2 was 29% off, and misses). The 20 prefactors of desorption were 1.5 decades off, mostly too high, which only just passes, but is no better than guessing one value for all. The 16 free-energy barriers to a first reaction on metals were 26% off, mostly too low, which misses (rev-vdW-DF2 was 26% off, mostly too low, and misses). The 14 free-energy barriers to a layer's decomposition on metals were 51% off, mostly too high, which misses, and is no better than guessing one value for all (rev-vdW-DF2 was 50% off, and misses). The worst was four times too high, in a perfect layer that left its fragments no free site, and 3 more layers gave no value. The 10 chances that a precursor reacts at a collision were 4.2 decades off, too high in 8, which misses, and is no better than guessing one value for all (rev-vdW-DF2 was 4.0 decades off, too high in 8, and misses). About half of those references are our estimates from the dose that saturates a face, whereas the calculation is for its best site. The 12 chances that H₂ or CH₄ reacts at a collision with a metal were 1.6 decades off, too high in 12, which passes (rev-vdW-DF2 was 1.0 decades off, too high in 10, and passes). The 43 full layers' densities were 27% off, which misses. On metals the outcome was right for 42 of 43 molecules that react on heating, and 18 of 27 that leave whole, which misses. Another 5 of its slowest cases hadn't ended. No rate was checked for a precursor of Mo, Ru or Hf, on a native oxide, or for any precursor on a layer. The SiOCH slab may not be in its lowest form. ", "definitions": "Energies are electronic ones, in eV, with no zero-point term. A binding energy, a top and a reaction energy count from the surface and the molecule apart, and are negative where they lie lower. A reaction's top is its highest saddle, or what stands in for one, and its products may lie higher still. Its barrier is that top above the whole molecule's bound state, as it's given. No barrier was searched between that state and the gas or a path's start, so the desorption barrier is taken as the binding's size. A reaction's values are those of the site where its path was followed, and its product may lie lower at another. A table of the fastest reaction's rates takes each method's own fastest at each temperature. A star marks what is bound to the surface, and ·H a molecule or ligand that has taken up a hydrogen.", "rates": {"about": "Rates are by transition-state theory, from each named method's energies on r²SCAN+rVV10's structures, with a value for each temperature. The spread is the range of the methods' logarithms. rev-vdW-DF2 and optB88-vdW are close kin, so their agreement shows little. Gases are ideal, with their translation, rigid rotation, symmetry number and spin. Calculated vibrations are r²SCAN+rVV10's harmonic ones, of the whole molecule and of the surface's light atoms that it engages. A small imaginary one counts as real, and any under 50 cm⁻¹ is raised to that. Estimated vibrations come from a rule of ours, which turns a gas's rigid motions into soft vibrations and is fitted to calculated ones, so their prefactors are only typical ones. On 919 calculated states, most of them outside that fit, it misses the free energy's thermal part by 12% on average (about 13-fold in a rate at 280 °C), and by far more with bulky ligands, so it's shifted to match a like calculated state where there is one. Where H₂ meets a precursor's fragment, the estimate for a top or an added product is instead the median of the like calculated ones, which misses those by 7% on average. Every site is taken to cover 0.2 nm², to match the calculated one, to ignore its neighbours and to trap each molecule that strikes it while it's empty. Desorption follows from that by detailed balance. “At once” marks a constant over kT/h, about 10¹³ s⁻¹, where this theory fails and no spread is given. A reaction's rate is how fast an unreacted site is converted for good, if that were its only reaction. A product can fall back until its by-product leaves, or until a further step uses it up, which is assumed to take a second. Only the time that a site spends unreacted is counted, so a rate can exceed that step's. The rate includes the wait for a molecule, so it can't exceed the collisions, and methods that all reach that limit may still differ on the barrier. Tunnelling, other conformers and a weakly bound molecule's free gliding are left out, so the spread isn't the whole error. These are single steps on an ideal face, and not rates of growth.", "celsius": [150, 250, 350], "pressures_Pa": {"precursor": 10, "co-reactant": 100}}, "surfaces": {"NH-covered TiN": {"is": "TiN(111), with a full layer of NH in the places of the next N", "note": "The full, ordered layer is an idealised ending.", "work_function_eV": {"r²SCAN+rVV10": 2.49}}, "SiOCH": {"is": "methylated amorphous SiO₂ (a model of SiOCH), with 2.8 Si–CH₃ and 1.4 OH per nm²", "note": "This is one patch of 1.5 nm² of one glass, whose sites differ from each other and from other patches'. It has strained small rings, and hollows about 5 Å deep. Its methyls are all on top, where a real low-k film also has them inside, and often pores.", "slab's_band_edges_from_the_vacuum_eV": {"r²SCAN+rVV10": {"highest_filled": -7.73, "lowest_empty": -1.43}, "HSE06-D3(BJ)": {"highest_filled": -8.57, "lowest_empty": -1.24}}}}, "precursor_on_the_clean_surfaces": {"NH-covered TiN": {"cell": "0.93 nm², 120 atoms before the gas, 3×3 k-points and 540 eV", "whole_molecule": {"held_by": "1 hydrogen bond between its O and the face's H", "shortest_distances_Å": {"its O to the face's H": 2.28}, "bader_charge_of_the_bound_molecule_e": -0.03, "binding_energy_eV": {"r²SCAN+rVV10": -0.67, "rev-vdW-DF2": -0.55, "optB88-vdW": -0.77, "spread": "0.22 eV (33%)"}, "vibrations": "calculated", "desorption": {"log10_prefactor_per_second_at_250_C": 18.1, "log10_rate_constant_per_second": {"r²SCAN+rVV10": [11.3, 12.6, "at once"], "rev-vdW-DF2": [12.8, "at once", "at once"], "optB88-vdW": [10.1, 11.7, 12.7], "spread": [2.7, null, null]}}}, "fastest_reaction_by_r²SCAN+rVV10_at_250_C": {"equation": "Ru(dmbd)(CO)₃ → Ru(dmbd)(CO)₂* + CO", "doubts": ["Some of these results are doubtful; see the notes after them."], "sort": "loss of its CO to the gas", "lengths_at_its_top_Å": {"Ru–C, parting": 3.42}, "barrier_eV": {"r²SCAN+rVV10": 1.66, "rev-vdW-DF2": 1.6, "optB88-vdW": 1.48, "spread": "0.18 eV (11%)"}, "top_eV": {"r²SCAN+rVV10": 0.98, "rev-vdW-DF2": 1.05, "optB88-vdW": 0.71, "spread": "0.34 eV (35%)"}, "reaction_energy_with_the_by_product_in_the_gas_eV": {"r²SCAN+rVV10": 1.02, "rev-vdW-DF2": 1.07, "optB88-vdW": 0.8, "spread": "0.27 eV (26%)"}, "desorption_barrier_of_the_by_product_eV": {"r²SCAN+rVV10": 0.21, "rev-vdW-DF2": 0.2, "optB88-vdW": 0.28, "spread": "0.08 eV (38%)"}, "vibrations": "calculated", "log10_prefactor_per_second_at_250_C": 14.4, "notes_on_the_results": {"doubts": ["Its saddle is very loose, or another motion's.", "Its product is a neutral RuC₈H₁₀O₂ with no bond to the face, which could desorb. That wasn't calculated, so its rate isn't that of anything's staying, and leaves out any escape before that product falls back."]}}, "log10_rate_of_the_fastest_reaction_per_site_per_second": {"r²SCAN+rVV10": [-12.0, -9.7, -8.1], "rev-vdW-DF2": [-12.9, -10.4, -8.6], "optB88-vdW": [-8.8, -7.1, -5.9], "spread": [4.1, 3.3, 2.7]}, "other_reactions": [{"equation": "N–H* + Ru(dmbd)(CO)₃ → N–Ru(CO)₃(dmbd·H)*", "doubts": ["Some of these results are doubtful; see the notes after them."], "r²SCAN+rVV10": {"top_eV": 1.45, "reaction_energy_eV": 0.53}, "notes_on_the_results": {"doubts": ["At 250 °C its product mostly falls back.", "On its path the molecule comes near its periodic image, so the values include that contact.", "Its reaction energy is that of a lower form of the product, to which no way was calculated."]}}]}, "SiOCH": {"cell": "1.45 nm², 109 atoms before the gas, 1×1 k-points and 540 eV", "whole_molecule": {"held_by": "1 hydrogen bond between its O and the face's H", "shortest_distances_Å": {"its O to the face's H": 2.14}, "bader_charge_of_the_bound_molecule_e": 0.0, "binding_energy_eV": {"r²SCAN+rVV10": -0.69, "rev-vdW-DF2": -0.59, "optB88-vdW": -0.89, "HSE06-D3(BJ)": -0.77, "ωB97M-V": -0.72, "spread": "0.30 eV (43%)"}, "vibrations": "calculated", "desorption": {"log10_rate_constant_per_second": {"r²SCAN+rVV10": [11.8, "at once", "at once"], "rev-vdW-DF2": [12.9, "at once", "at once"], "optB88-vdW": [9.3, 11.1, 12.3], "HSE06-D3(BJ)": [10.8, 12.3, "at once"], "ωB97M-V": [11.3, 12.7, "at once"], "spread": [3.6, null, null]}}}, "fastest_reaction_by_r²SCAN+rVV10_at_250_C": {"equation": "O–H* + Ru(dmbd)(CO)₃ → O–Ru(CO)₃(dmbd·H)*", "doubts": ["Some of these results are doubtful; see the notes after them."], "sort": "addition of the face's O–H to its dmbd ligand and its Ru", "lengths_at_its_top_Å": {"O–H, parting": 1.56, "H–C, forming": 1.22, "Ru–O, forming": 2.97}, "bader_charge_of_the_gas's_atoms_at_its_end_e": 0.7, "barrier_eV": {"r²SCAN+rVV10": 1.22, "rev-vdW-DF2": 1.19, "optB88-vdW": 1.19, "HSE06-D3(BJ)": 1.28, "ωB97M-V": 1.23, "spread": "0.09 eV (7%)"}, "top_eV": {"r²SCAN+rVV10": 0.53, "rev-vdW-DF2": 0.6, "optB88-vdW": 0.3, "HSE06-D3(BJ)": 0.51, "ωB97M-V": 0.5, "spread": "0.30 eV (57%)"}, "reaction_energy_eV": {"r²SCAN+rVV10": -0.7, "rev-vdW-DF2": -0.55, "optB88-vdW": -0.91, "HSE06-D3(BJ)": -0.66, "ωB97M-V": -0.73, "spread": "0.36 eV (51%)"}, "vibrations": "calculated", "log10_prefactor_per_second_at_250_C": 12.1, "notes_on_the_results": {"doubts": ["By r²SCAN+rVV10 at 250 °C its product mostly falls back, so its rate rests on the assumed further step, and would be higher if that is quicker.", "A path with a saddle 0.34 eV lower was passed over, for its poorer product or its other stages."]}}, "log10_rate_of_the_fastest_reaction_per_site_per_second": {"r²SCAN+rVV10": [-9.1, -9.5, -9.6], "rev-vdW-DF2": [-10.1, -10.9, -9.9], "optB88-vdW": [-6.3, -7.4, -7.6], "HSE06-D3(BJ)": [-9.0, -9.9, -9.7], "ωB97M-V": [-8.7, -9.1, -9.5], "spread": [3.8, 3.5, 2.3]}, "other_reactions": [{"equation": "Ru(dmbd)(CO)₃ → Ru(dmbd)(CO)₂* + CO", "r²SCAN+rVV10": {"top_eV": 0.94, "reaction_energy_with_the_by_product_in_the_gas_eV": 1.06}}]}}, "co_reactant_on_the_clean_surface": {"NH-covered TiN": {"cell": "0.93 nm², 120 atoms before the gas, 3×3 k-points and 540 eV", "whole_molecule": {"held_by": "no bond or hydrogen bond, going by distances", "shortest_distances_Å": {"its H to the face's H": 2.31}, "bader_charge_of_the_bound_molecule_e": 0.0, "binding_energy_eV": {"r²SCAN+rVV10": -0.06, "rev-vdW-DF2": -0.06, "optB88-vdW": -0.07, "spread": "0.01 eV"}, "vibrations": "calculated", "desorption": {"log10_rate_constant_per_second": {"r²SCAN+rVV10": ["at once", "at once", 13.0], "rev-vdW-DF2": ["at once", 13.0, 13.0], "optB88-vdW": [12.9, 12.9, 12.8], "spread": [null, null, 0.2]}}}, "reactions": "None was found, of the sorts that are searched."}}, "co_reactant_on_what_the_precursor_leaves_at_250_C": {"SiOCH": {"the_fragment": "It's the product of O–H* + Ru(dmbd)(CO)₃ → O–Ru(CO)₃(dmbd·H)*. The fragment is taken as given. By r²SCAN+rVV10 at 250 °C and 10 Pa it forms at 10^-7.8 s⁻¹ for each site, and falls back at 10^1.6 s⁻¹. ·H₂ marks a ligand that has taken up two hydrogens. An atom that is called the face's may be the fragment's.", "cell": "1.45 nm², 132 atoms before the gas, 1×1 k-points and 540 eV", "whole_molecule": {"held_by": "no bond or hydrogen bond, going by distances", "shortest_distances_Å": {"its H to the face's O": 2.68}, "bader_charge_of_the_bound_molecule_e": 0.0, "binding_energy_eV": {"r²SCAN+rVV10": -0.07, "rev-vdW-DF2": -0.08, "optB88-vdW": -0.1, "HSE06-D3(BJ)": -0.08, "ωB97M-V": -0.08, "spread": "0.03 eV"}, "vibrations": "calculated", "desorption": {"log10_prefactor_per_second_at_250_C": 12.6, "log10_rate_constant_per_second": {"r²SCAN+rVV10": [12.8, 12.8, 12.7], "rev-vdW-DF2": [12.7, 12.7, 12.7], "optB88-vdW": [12.4, 12.5, 12.5], "HSE06-D3(BJ)": [12.7, 12.7, 12.6], "ωB97M-V": [12.7, 12.7, 12.7], "spread": [0.4, 0.3, 0.2]}}}, "fastest_reaction_by_r²SCAN+rVV10_at_250_C": {"equation": "Ru(CO)₃(dmbd·H)* + H₂ → RuH(CO)₃* + dmbd·H₂", "doubts": ["Some of these results are doubtful; see the notes after them."], "sort": "transfer of its hydrogen to the fragment's dmbd·H", "lengths_at_its_top_Å": {"H–H, parting": 1.06, "H–C, forming": 1.55, "Ru–H, forming": 1.7}, "barrier_eV": {"r²SCAN+rVV10": 1.05, "rev-vdW-DF2": 1.06, "optB88-vdW": 1.09, "HSE06-D3(BJ)": 0.91, "ωB97M-V": 1.07, "spread": "0.18 eV (17%)"}, "top_eV": {"r²SCAN+rVV10": 0.98, "rev-vdW-DF2": 0.98, "optB88-vdW": 0.98, "HSE06-D3(BJ)": 0.82, "ωB97M-V": 0.99, "spread": "0.17 eV (17%)"}, "reaction_energy_with_the_by_product_in_the_gas_eV": {"r²SCAN+rVV10": 0.89, "rev-vdW-DF2": 0.85, "optB88-vdW": 1.04, "HSE06-D3(BJ)": 0.66, "ωB97M-V": 0.86, "spread": "0.38 eV (43%)"}, "the_same_with_the_product_settled_to_a_lower_form_which_the_rates_do_not_use_eV": {"r²SCAN+rVV10": 0.75, "rev-vdW-DF2": 0.75, "optB88-vdW": 0.87, "HSE06-D3(BJ)": 0.5, "ωB97M-V": 0.71, "spread": "0.37 eV (49%)"}, "desorption_barrier_of_the_by_product_eV": {"r²SCAN+rVV10": 0.79, "rev-vdW-DF2": 0.71, "optB88-vdW": 0.96, "HSE06-D3(BJ)": 0.74, "ωB97M-V": 0.87, "spread": "0.25 eV (32%)"}, "vibrations": "calculated", "log10_prefactor_per_second_at_250_C": 11.5, "notes_on_the_results": {"doubts": ["A stretch of its way has no located saddle, and a higher one may lie there."]}}, "log10_rate_of_the_fastest_reaction_per_site_per_second": {"r²SCAN+rVV10": [-7.3, -4.9, -3.1], "rev-vdW-DF2": [-7.3, -4.8, -2.8], "optB88-vdW": [-6.9, -4.2, -2.4], "HSE06-D3(BJ)": [-5.4, -3.5, -2.1], "ωB97M-V": [-5.7, -3.1, -1.3], "spread": [1.9, 1.8, 1.8]}, "other_reactions": [{"equation": "Ru(CO)₃(dmbd·H)* + H₂ → RuH(CO)₃(dmbd·H)* + H*, with that H on an atom that held the fragment", "r²SCAN+rVV10": {"top_eV": 1.14, "reaction_energy_eV": 0.38}, "notes_on_the_results": {"doubts": ["At 250 °C its product mostly falls back."]}}, {"equation": "Ru(CO)₃(dmbd·H)* + H₂ → Ru(CO)₂(dmbd·H)(H₂)* + CO", "doubts": ["Some of these results are doubtful; see the notes after them."], "r²SCAN+rVV10": {"top_eV": 1.34, "reaction_energy_with_the_by_product_in_the_gas_eV": 1.06}, "notes_on_the_results": {"doubts": ["Its saddle is very loose, or another motion's."]}}]}}, "comparison": {"about": "These are calculated steps on ideal slabs, and no forecast of whether or where a film grows, even where the methods agree. A rule that we built on such steps called 22 of 50 published cases of selective deposition rightly (44%), where always saying “no selectivity” gets 25. What follows comes from the same states as the rates above. The precursor's uptake is how often an empty site gains it for at least a second. Where the bound molecule stays that long, every collision is assumed to count, less any that a calculated saddle before that state turns back. Otherwise it's the collisions times the chance of its likeliest reaction that leaves its central atom there. It has a range where a product can fall back or carry that atom off, or where the whole molecule, if it ignored its neighbours, would fill most sites but leaves within a second, as the further step that uses that state up takes a second or no time. Where r²SCAN+rVV10 has a by-product leave within that second, its calculated exit is the further step, and gives no range.", "log10_of_the_precursor's_uptake_on_NH-covered TiN_over_that_on_SiOCH": {"r²SCAN+rVV10": ["-10.1 to -3.0", "-10.2 to -0.3", "-10.2 to 1.5"], "rev-vdW-DF2": ["-12.4 to -2.7", "-12.2 to 0.5", "-11.9 to 1.3"], "optB88-vdW": ["-12.3 to -2.5", "-11.9 to 0.3", "-11.7 to 1.7"], "spread": [2.3, 2.0, 1.7]}, "at_250_C": "By r²SCAN+rVV10, on NH-covered TiN the precursor is taken up by reacting (N–H* + Ru(dmbd)(CO)₃ → N–Ru(CO)₃(dmbd·H)*), at under 10^-10 s⁻¹, or at about 10^-10 s⁻¹ if the product of another path (Ru(dmbd)(CO)₃ → Ru(dmbd)(CO)₂* + CO), which can fall back or desorb, is used up at once. On NH-covered TiN that reaction may have an easier way than the one that is given, so the rate may be too low. On SiOCH the precursor is taken up by reacting (O–H* + Ru(dmbd)(CO)₃ → O–Ru(CO)₃(dmbd·H)*), at about 10^-9 s⁻¹, or at about 10^-8 s⁻¹ if that product, which can fall back, is used up at once. On SiOCH that reaction may have an easier way than the one that is given, so the rate may be too low. Its calculated uptake is left undecided between the two by all 3 methods. It's under 10^-4 s⁻¹ on both by all 3 methods."}}